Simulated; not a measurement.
{"material": "amorphous Zn₇₅In₂₅ oxide", "family": "amorphous oxide semiconductors", "design": {"base": "Zn", "second": "In", "second_percent": 25, "third": null, "third_percent": 0, "fourth": null, "fourth_percent": 0}, "nominal_atomic_percent": {"In": 11.76, "O": 52.94, "Zn": 35.29}, "method": "One cell of this glass, which learned potentials quenched from the melt and DFT then relaxed. One cell's values scatter about the glass's. Springs kept the hot anions from pairing. So fast a quench leaves more disorder than a real glass has, and the composition may really crystallise or unmix. VASP then calculated the cells in r²SCAN+rVV10 at one k-point, without spin. A cell counts as relaxed if no force is over 0.15 eV/Å. A learned potential proposes how the ions follow a strain or a field, and directions in which it slides are pinned. That can leave one cell's modulus a fifth too high. The moduli are Voigt's averages, an upper bound. Neighbours are counted within 1.32 times the cation's usual distance to its three nearest anions, and their means are over the cations. The mean bond length averages each kind of bond's median. The formation energy is from the elements' crystals and molecules, whose runs had their own cutoff and k-meshes, with no correction. The electrons' responses are plain r²SCAN's. ε∞ is from our DFT code, by perturbation theory on a 3×3×3 mesh, with the cells as VASP had relaxed them. The ions' part of κ is VASP's, with Born charges from a finite field at one k-point. The spectrum is VASP's, of independent electrons on a 3×3×3 mesh, with the empty bands raised by HSE06's shift. Tauc's line is fitted where α is 30,000 to 200,000 per cm, and no gap is given where it ends well below the cells' lowest transitions. The index is at 633 nm, from our DFT code's ε∞, with that spectrum's dispersion.", "check_against_measurements": {"summary": "Against measurements on dense films and bulk glasses of oxides and oxynitrides, this method's mean error, and its root-mean-square error in a change, were: density 1% low and 5% (45 cases); Young's modulus 18% low and 21% (29 cases); index 1% high and 3% (34 cases); dielectric constant κ 3% low and 37% (76 cases); Tauc gap 13% low and 23% (31 cases, and 1 with no value). Over amorphous materials of all sorts, they were 1% high and 2% for 50 bond lengths, and 1% high and 13% for 53 coordination numbers. No formation energy or thermal conductivity was compared. Those cases had ε∞ from VASP's finite field at one k-point, so the index and κ with our DFT code's ε∞ haven't been compared with measurements.", "properties": {"density": {"bar": "met", "least_change_taken_as_resolved": "12%"}, "Young's modulus": {"bar": "missed, with an error in a change of 21% (23% among films), against a bar of 11% and 64% for predicting no change", "least_change_taken_as_resolved": "26%"}, "refractive index": {"bar": "missed, with an error in a change of 4.1% among films, against a bar of 3.5% and 19% for predicting no change", "least_change_taken_as_resolved": "7%"}, "dielectric constant κ": {"bar": "missed, with an error in a change of 37% (45% among films), against a bar of 15% and 90% for predicting no change", "least_change_taken_as_resolved": "57%"}, "mean bond length": {"bar": "missed, with an error in a change of 2.7% among films, against a bar of 2% and 22% for predicting no change", "least_change_taken_as_resolved": "4%"}, "mean coordination number": {"bar": "missed, with an error in a change of 13% (15% among films), against a bar of 10% and 69% for predicting no change", "least_change_taken_as_resolved": "17%"}}}, "atoms_in_the_cell": {"In": 12, "O": 54, "Zn": 36}, "density_g_per_cm3": 5.886, "youngs_modulus_gpa": 97.835, "mean_coordination": 4.417, "mean_bond_length_angstrom": 2.034, "formation_energy_ev_per_atom": -1.592, "static_dielectric_constant": 12.355, "refractive_index": 2.207, "bulk_modulus_gpa": 106.221, "shear_modulus_gpa": 36.33, "electronic_dielectric_constant": 4.423, "hse06_gap_between_levels_at_gamma_ev": 1.974, "failures": [], "structure_from_the_learned_potential": {"cubic_cell_side_angstrom": 10.936, "positions_angstrom": {"In": [[0.081, 5.558, 6.791], [6.681, 3.294, 1.059], [1.033, 1.879, 2.708], [5.012, 5.155, 6.287], [1.824, 3.29, 5.656], [9.923, 8.546, 1.081], [7.684, 7.534, 6.79], [10.566, 9.638, 8.798], [3.332, 3.249, 10.898], [3.383, 0.447, 4.905], [8.209, 10.489, 6.105], [8.949, 6.124, 9.982]], "O": [[4.634, 2.665, 1.649], [3.264, 4.129, 6.838], [5.853, 3.562, 7.462], [4.505, 6.489, 7.952], [1.225, 10.694, 9.682], [0.226, 6.939, 1.853], [0.872, 9.898, 7.096], [8.199, 7.323, 0.658], [5.283, 7.194, 10.652], [10.595, 5.355, 8.937], [10.324, 7.903, 9.977], [10.136, 1.368, 1.78], [5.948, 8.14, 2.61], [2.559, 1.364, 6.674], [1.11, 5.3, 4.838], [9.302, 6.316, 6.14], [5.38, 4.297, 10.409], [10.386, 2.349, 10.06], [9.092, 5.998, 3.51], [8.943, 9.156, 7.64], [8.284, 8.601, 4.99], [5.127, 1.7, 5.436], [2.646, 2.612, 3.919], [3.409, 9.312, 5.626], [9.829, 0.682, 5.031], [0.654, 9.794, 1.309], [8.222, 1.353, 7.336], [1.538, 0.084, 3.85], [2.1, 1.691, 0.87], [7.284, 0.045, 4.333], [0.126, 3.39, 6.889], [3.17, 5.047, 1.416], [6.577, 6.202, 5.416], [2.341, 7.559, 10.468], [8.539, 4.508, 0.494], [9.129, 10.693, 10.001], [0.328, 3.784, 2.183], [4.47, 0.008, 3.173], [7.504, 6.425, 8.563], [8.163, 3.238, 5.175], [4.276, 1.736, 9.347], [4.154, 5.436, 4.294], [2.82, 7.838, 2.801], [0.57, 8.425, 4.699], [7.279, 1.977, 10.358], [6.522, 9.342, 7.238], [6.259, 5.158, 2.195], [7.268, 1.64, 2.186], [3.814, 9.71, 8.616], [8.492, 9.874, 1.959], [6.459, 10.016, 10.512], [3.832, 10.056, 0.672], [1.589, 6.835, 7.504], [2.166, 4.254, 9.53]], "Zn": [[0.464, 3.532, 9.041], [2.489, 6.486, 4.134], [1.336, 9.157, 3.012], [7.324, 9.242, 3.43], [9.58, 2.32, 6.096], [2.101, 9.483, 0.036], [4.259, 9.124, 2.436], [0.918, 6.795, 9.468], [7.737, 0.292, 0.62], [5.73, 6.473, 3.614], [1.848, 8.364, 6.308], [6.803, 2.368, 6.2], [5.856, 5.823, 9.252], [4.726, 9.307, 6.913], [6.528, 8.367, 0.646], [2.292, 0.001, 8.062], [3.983, 7.961, 9.449], [3.786, 3.934, 2.973], [8.09, 5.84, 1.918], [5.999, 2.772, 9.218], [8.216, 5.069, 4.983], [8.858, 0.724, 3.151], [5.973, 1.254, 3.623], [3.735, 0.866, 1.593], [4.146, 2.341, 7.35], [0.26, 0.741, 0.161], [2.897, 5.448, 8.261], [4.736, 10.842, 9.991], [9.82, 7.531, 4.559], [10.906, 5.391, 3.035], [4.879, 5.767, 0.906], [7.563, 9.739, 8.979], [2.041, 6.64, 1.276], [9.941, 3.207, 0.898], [0.332, 10.421, 5.307], [8.821, 1.568, 9.196]]}}, "structure_relaxed_by_dft": {"cubic_cell_side_angstrom": 10.904, "positions_angstrom": {"In": [[0.078, 5.541, 6.776], [6.659, 3.294, 1.054], [1.024, 1.868, 2.702], [4.987, 5.146, 6.268], [1.821, 3.276, 5.637], [9.881, 8.532, 1.074], [7.659, 7.506, 6.77], [10.545, 9.608, 8.772], [3.317, 3.243, 10.874], [3.37, 0.448, 4.885], [8.188, 10.452, 6.09], [8.924, 6.102, 9.948]], "O": [[4.627, 2.642, 1.643], [3.248, 4.123, 6.828], [5.856, 3.568, 7.43], [4.497, 6.503, 7.912], [1.233, 10.657, 9.654], [0.221, 6.946, 1.86], [0.868, 9.874, 7.076], [8.169, 7.302, 0.64], [5.265, 7.181, 10.626], [10.559, 5.326, 8.907], [10.298, 7.877, 9.95], [10.093, 1.374, 1.775], [5.931, 8.102, 2.601], [2.534, 1.363, 6.642], [1.097, 5.273, 4.828], [9.271, 6.29, 6.118], [5.343, 4.291, 10.379], [10.367, 2.333, 10.022], [9.064, 5.966, 3.495], [8.927, 9.12, 7.619], [8.26, 8.576, 4.972], [5.094, 1.708, 5.43], [2.644, 2.585, 3.908], [3.401, 9.274, 5.578], [9.809, 0.685, 5.02], [0.642, 9.776, 1.3], [8.192, 1.339, 7.327], [1.537, 0.079, 3.826], [2.093, 1.686, 0.866], [7.247, 0.058, 4.339], [0.131, 3.371, 6.879], [3.148, 5.021, 1.415], [6.557, 6.18, 5.405], [2.344, 7.523, 10.436], [8.503, 4.493, 0.489], [9.119, 10.652, 9.995], [0.354, 3.779, 2.163], [4.464, 0.003, 3.166], [7.482, 6.396, 8.532], [8.146, 3.196, 5.128], [4.248, 1.738, 9.313], [4.137, 5.413, 4.284], [2.82, 7.805, 2.797], [0.573, 8.385, 4.686], [7.247, 1.978, 10.326], [6.509, 9.325, 7.218], [6.235, 5.125, 2.198], [7.257, 1.651, 2.18], [3.808, 9.691, 8.569], [8.467, 9.84, 1.968], [6.445, 10.006, 10.482], [3.832, 10.009, 0.662], [1.583, 6.816, 7.488], [2.16, 4.258, 9.516]], "Zn": [[0.48, 3.505, 8.993], [2.474, 6.463, 4.131], [1.329, 9.119, 2.997], [7.281, 9.225, 3.426], [9.561, 2.316, 6.101], [2.096, 9.443, 0.04], [4.252, 9.091, 2.433], [0.917, 6.756, 9.452], [7.722, 0.307, 0.638], [5.713, 6.45, 3.61], [1.847, 8.343, 6.3], [6.784, 2.347, 6.183], [5.833, 5.815, 9.232], [4.715, 9.261, 6.872], [6.511, 8.362, 0.641], [2.287, 0.023, 8.043], [3.978, 7.955, 9.416], [3.773, 3.912, 2.969], [8.053, 5.842, 1.914], [5.981, 2.778, 9.177], [8.189, 5.035, 4.969], [8.833, 0.746, 3.17], [5.95, 1.269, 3.599], [3.722, 0.847, 1.58], [4.128, 2.335, 7.328], [0.251, 0.725, 0.163], [2.9, 5.448, 8.253], [4.729, 10.817, 9.949], [9.793, 7.499, 4.532], [10.88, 5.378, 3.026], [4.853, 5.769, 0.921], [7.543, 9.722, 8.949], [2.039, 6.623, 1.277], [9.916, 3.208, 0.888], [0.338, 10.38, 5.283], [8.796, 1.568, 9.181]]}}, "run_times": ["r²SCAN response to a field in our DFT code, 4 runs (102 atoms): 30 to 40 s each on one H100."]}